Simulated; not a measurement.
{"formula": "NaPtPS4", "space_group": "I4/mcm", "property": "refractive index and optical absorption", "method": {"name": "r²SCAN by independent particles, moved to HSE06's gap, without excitons, local fields, phonons or spin–orbit coupling", "program": "dft", "known_error": "In our tests on 54 crystals with direct gaps over 1.2 eV, it missed the refractive index measured below the gap by 3% on average, while Abbe numbers were about a quarter too high, and absorption near the edge was often only half the measured."}, "notes": ["If p, d or f levels of Pt form a band edge, spin–orbit coupling mixes them, which can brighten a weak or forbidden transition, though not one that parity forbids.", "The onsets share the error of HSE06's gap. In our tests on nine compounds of Pd, Pt or Ir without moments, none an oxide, fluoride or chloride, HSE06 missed the measured gap by 0.3 eV on average, either way.", "Coordinates of k are in the reciprocal axes of the conventional cell.", "The remaining notes are on the crystal's structure and ground state.", "The gap in r²SCAN is typically 20 to 30% too narrow, by our tests."], "values": {"refractive_index_at_long_wavelengths": 2.25, "electronic_permittivity": 5.07, "refractive_index_at_589_nm": 2.36, "refractive_index_at_589_nm_by_polarisation": {"across c": 2.15, "along c": 2.75}, "birefringence_at_long_wavelengths": 0.497, "birefringence_at_589_nm": 0.602, "abbe_number": 14, "onset_of_direct_absorption_at_1_per_μm_eV": 3.43, "onset_above_band_gap_eV": 0.82, "onset_of_direct_absorption_at_10_per_μm_eV": 3.55, "direct_absorption_at_589_nm_per_μm": 0, "efficiency_of_an_ideal_solar_cell_0.5_μm_thick_by_direct_absorption_percent": 1.3}, "structure": {"cell": {"a": 7.318, "c": 12.447}, "sites": [["Na", "4a", 0, 0, 0.25], ["Pt", "4d", 0, 0.5, 0], ["P", "4b", 0, 0.5, 0.25], ["S", "16l", 0.1492, 0.6492, 0.1404]], "relaxed_in": "r²SCAN", "starting_structure": "a calculated one, made by putting other elements into a structure from the Materials Project or the Crystallography Open Database and relaxing it with the learned potential PET-OMat"}, "ground_state": {"method": "r²SCAN", "program": "dft", "energy_above_hull_meV_per_atom": 12, "magnetic_order": "none"}, "notes_on_the_results": {"notes": ["Every transition is moved up by 0.92 eV, which makes the least direct gap 2.88 eV, as in HSE06. The band gap in HSE06 is 2.61 eV, and without phonons nothing is absorbed between the two.", "The transition across r²SCAN's least direct gap, at the zone-boundary point k = (0.5, 0.5, 0), is forbidden or nearly so: its Kane energy 2|p|²/m is under 0.01 eV. The first transition at that point whose mean Kane energy is 1 eV or more lies 1.07 eV higher.", "Direct absorption that is under 1 per μm, but can still matter in a thick piece, begins at the least direct gap of 2.88 eV.", "The polarisations' onsets lie close together: their spread, from where one reaches 1 per μm to where all do, is 0.04 eV.", "Up to 10 eV, the mean ε₂, smoothed by 0.1 eV, has peaks of 2.1 at 3.7 eV, 6.4 at 4.8 eV, 5.0 at 6.1 eV and 7.1 at 7.0 eV.", "Sunlight (AM1.5G) offers 5.0 mA/cm² above the band gap of 2.61 eV, of which a film 500 nm thick on a mirror, with no reflection at its front, absorbs 0.6 by direct transitions. With only the radiative loss of a perfect absorber with that gap, a film's efficiency would be 1.3%."]}, "run_times": {"this_property": ["HSE06 single point with band energies (14 atoms, 32 k-points, bands at 1 k-point): 8 s on 16 vCPUs (AMD EPYC).", "r²SCAN single point with independent-particle optics (14 atoms, 75 k-points, 128 bands, k·p interpolation between the k-points): 48 s on 4 vCPUs (Intel Xeon).", "r²SCAN single point with independent-particle optics (14 atoms, 75 k-points, 1 k-point for the optics, 35 empty bands): 15 s on 4 vCPUs (Intel Xeon).", "Together these used 6.3 vCPU-minutes."]}}